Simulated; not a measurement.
{"formula": "BaZn3V2O8(OH)2", "space_group": "R-3m", "property": "point defect", "of": {"defect": "Mn on Zn's site"}, "method": {"name": "HSE06 supercell at one k-point, with the atoms held where r²SCAN left them after a search in PBEsol, and corrected for its size", "program": "VASP 6.6.1, with our DFT code for the band gap and the permittivities, and pydefect 0.10.1 for the correction", "known_error": "Twelve levels of V to Ni in five semiconductors, none an oxide or halide, lay 0.2 eV too near the valence band on average and up to 0.75."}, "notes": ["Where Mn has a partly filled d or f shell, its levels are less sure, since its structures and spins come from semilocal functionals, and a hybrid too can misplace such a shell.", "Only the nearest neighbours are listed, so longer bonds may be left out.", "The remaining notes are on the crystal's structure and ground state.", "In our tests on thirteen oxides of pentavalent V, the gap in r²SCAN was from 13% narrower than the measured one to 30% wider, and more often wider."], "caution": "Some of these results are doubtful; see the notes after them.", "structure": {"cell": {"a": 5.941, "c": 20.941}, "sites": [["Ba", "3a", 0, 0, 0], ["Zn", "9d", 0.5, 0, 0.5], ["V", "6c", 0, 0, 0.4121], ["O", "6c", 0, 0, 0.2102], ["O", "6c", 0, 0, 0.3326], ["O", "18h", 0.1607, 0.8393, 0.562], ["H", "6c", 0, 0, 0.2577]], "relaxed_in": "r²SCAN", "starting_structure": "a measured one from the Crystallography Open Database"}, "values": {"host_band_gap_eV": 4.66, "stable_charges": [2, 1, 0, -1], "transition_levels": [{"charges": "+2/+1", "above_valence_band_eV": 1.35, "below_conduction_band_eV": 3.31}, {"charges": "+1/0", "above_valence_band_eV": 2.42, "below_conduction_band_eV": 2.24}, {"charges": "0/-1", "above_valence_band_eV": 4.15, "below_conduction_band_eV": 0.51}]}, "ground_state": {"method": "r²SCAN", "program": "our DFT code", "energy_above_hull_meV_per_atom": 0, "magnetic_order": "none"}, "notes_on_the_results": {"notes": ["By its imaginary polar vibration the perfect crystal would distort at 0 K, and these numbers are for the undistorted form.", "Charges from +3 to −1 were calculated, in a supercell of 72 atoms whose images lie 9.8 Å apart. There, at one mean-value k-point, away from Γ, VASP relaxed 28 defect structures with PBEsol, and then, with r²SCAN, the best at each charge that the defect held. A relaxation stops, often at its first step in the second functional, once it is predicted to gain under 4 meV more in the first or 8 meV in the second, and that gain is counted. One that runs out of steps may have up to 50 meV left. The size correction (after Kumagai and Oba) uses a static permittivity taken as 12 to 54 by axis. In our DFT code's perturbation theory with r²SCAN a polar vibration is imaginary, at 21i cm⁻¹, so the crystal has no static permittivity of its own, and that vibration is taken as real and very soft.", "VASP then ran HSE06 on six of the defect's structures and on the perfect cell, with the atoms held. Those are the states that were stable in r²SCAN or might become so, with any other spin that lay lowest in PBEsol but that neither of the two could hold, and the hybrid hasn't tested any other charge. The valence-band top is the perfect cell's highest level, moved by r²SCAN's step from its k-point to the true top, and the gap of 4.7 eV is HSE06's by our DFT code.", "As the Fermi level rises through the gap, the defect's charge goes from +2 to +1, then 0, then −1. (+2/+1) lies 1.35 eV above the valence-band top and 3.31 eV below the conduction-band bottom. (+1/0) lies 2.42 eV above the valence-band top and 2.24 eV below the conduction-band bottom. (0/−1) lies 4.15 eV above the valence-band top and 0.51 eV below the conduction-band bottom.", "Counting from the valence-band top, the study from r²SCAN's energies, in the same gap, has (+2/+1) at 1.88 eV; (+1/0) at 2.66 eV.", "At a charge of +2, with three unpaired electrons and 93% of the atoms' spin on one Mn, it has 6 O at 1.88 to 1.92 Å, where Zn had 6 O at 1.94 to 2.18 Å. At a charge of +1, with four unpaired electrons and 94% of the atoms' spin on one Mn, it has 6 O at 1.88 to 2.06 Å, where Zn had 6 O at 1.94 to 2.18 Å. At a charge of 0, with five unpaired electrons and 94% of the atoms' spin on one Mn, it has 6 O at 2.02 to 2.15 Å, where Zn had 6 O at 1.94 to 2.18 Å. At a charge of −1, with four unpaired electrons and 78% of the atoms' spin on one Mn, it has 6 O at 1.99 to 2.14 Å, where Zn had 6 O at 1.94 to 2.18 Å.", "In HSE06 some of the charge is in a band at a charge of +3, so that state is left out.", "At a charge of −1, HSE06 leaves a force of 2.9 eV/Å, net of any in the perfect cell, on an atom, so that state might gain up to some tenths of an eV by relaxing.", "In the study in r²SCAN, the last electron at a charge of −1 is bound hardly more deeply, if at all, than one that traps itself in the perfect crystal, which gains 0.83 eV with its self-interaction avoided. So it may belong or pass to the host, and that charge may not be stable. In such a compound of V, HSE06's gap may be too wide as well as too narrow, and the levels' depths err with it."]}, "run_times": {"this_property": ["Our DFT code, r²SCAN single point (18 atoms, 50 k-points): 10 s on 4 vCPUs (AMD EPYC).", "Our DFT code, HSE06 single point with band energies (18 atoms, 25 k-points, bands at 3 k-points): 56 s on 16 vCPUs (AMD EPYC).", "Our DFT code, r²SCAN single point with band energies (18 atoms, 108 k-points, bands at 4 k-points): 11 s on 4 vCPUs (AMD EPYC).", "Our DFT code, r²SCAN DFPT Γ-point phonons, permittivity and Born charges with their ground state (18 atoms, 50 k-points, further k-points of its own for the field's response): 32 s on 16 vCPUs (AMD EPYC).", "pydefect, finite-size charge corrections, 35 runs: 2 to 4 s each on 4 vCPUs, summing to 94 s.", "Its runs, timed or not, include those on the perfect crystal, and the semilocal search for the defect's structures."]}}